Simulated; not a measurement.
{"formula": "La4AuAsTe2", "space_group": "P2/m", "property": "relaxed structure and formation energy", "method": {"name": "r²SCAN+rVV10", "program": "dft", "known_error": "On compounds with a large volume per atom in our tests, it missed measured formation enthalpies by 0.06 eV per atom and volumes by 1.7% on average. Its competing phases and elements may have used any of our builds. Put on one zero, their energies agreed within 0.13 meV per atom in nine of ten, but about one magnetic run in fifty ended in another state."}, "notes": ["A learned potential took the relaxation's first steps, and DFT finished it. No distortion of lower symmetry was looked for, except any that an order of spins or orbitals brings, so the crystal may be unstable against one.", "The values with spin–orbit coupling rest on a further run, with no atom moved and the spins started along c. All the others leave it out.", "The hull is built from a list of measured and predicted phases of these elements, in the same method. Most of those were relaxed by a learned potential and then loosely by DFT, which in a few left the potential's cell as it was.", "In our tests the cohesive energies of 22 transition metals missed by 0.4 eV per atom on average, and a compound carries its elements' errors in proportion.", "The states at the Fermi level are averaged over about 0.1 eV.", "A label such as La1 counts that element's sites, in the structure's order.", "The formation energy is relative to double hcp La, fcc Au, grey As and trigonal Te.", "Our list of phases has no other structure of this formula, so none was compared."], "caution": "Some of these results are doubtful; see the notes after them.", "structure": {"cell": {"a": 7.802, "b": 4.388, "c": 7.841, "beta": 108.91}, "sites": [["La", "2m", 0.2637, 0, 0.7706], ["La", "2n", 0.2435, 0.5, 0.2279], ["Au", "1a", 0, 0, 0], ["As", "1e", 0.5, 0.5, 0], ["Te", "1f", 0, 0.5, 0.5], ["Te", "1g", 0.5, 0, 0.5]], "relaxed_in": "r²SCAN+rVV10", "before_relaxation": {"source": "a calculated one from the Alexandria database", "space_group": "P2/m", "cell": {"a": 7.822, "b": 4.42, "c": 7.839, "beta": 108.93}, "sites": [["La", "2m", 0.2646, 0, 0.7696], ["La", "2n", 0.2475, 0.5, 0.2312], ["Au", "1a", 0, 0, 0], ["As", "1e", 0.5, 0.5, 0], ["Te", "1f", 0, 0.5, 0.5], ["Te", "1g", 0.5, 0, 0.5]]}}, "values": {"formation_energy_eV_per_atom": -1.575, "energy_above_hull_meV_per_atom": 57, "cohesive_energy_eV_per_atom": 5.17, "band_gap_eV": 0.0, "states_at_fermi_level_per_eV_per_atom": 0.72, "unenhanced_sommerfeld_coefficient_mJ_per_K2_per_mol_of_atoms": 1.69, "density_g_per_cm3": 7.08, "volume_Å3_per_atom": 31.75, "magnetic_order": "ferromagnetic", "kind_of_order_is_decided_in_this_method": false, "net_moment_μB_per_formula_unit": 0.59, "formation_energy_with_spin_orbit_eV_per_atom": -1.584, "band_gap_with_spin_orbit_eV": 0.0, "dimensions_of_bonding": 3, "is_polar": false, "nearest_neighbours_Å": {"La–As": 3.05, "La–Au": 3.07, "La–Te": 3.23}, "neighbours": {"La1": "2 As at 3.05 Å, 1 Au at 3.14 Å and 3 Te (1 at 3.23 and 2 at 3.27 Å)", "La2": "2 Au at 3.07 Å, 1 As at 3.09 Å and 3 Te (2 at 3.26 and 1 at 3.28 Å)", "Au": "6 La (4 at 3.07 and 2 at 3.14 Å) [octahedron, angles 86 to 94°]", "As": "6 La (4 at 3.05 and 2 at 3.09 Å)", "Te1": "6 La (4 at 3.27 and 2 at 3.28 Å)", "Te2": "6 La (2 at 3.23 and 4 at 3.26 Å)"}, "lowest_mixture_of_other_formulas": [{"formula": "La3AsTe2", "space_group": "C2/m", "share_of_atoms": 0.75, "formation_energy_eV_per_atom": -1.887, "structure_is_from": "Alexandria"}, {"formula": "LaAu", "space_group": "Cmcm", "share_of_atoms": 0.25, "formation_energy_eV_per_atom": -0.87, "structure_is_from": "the Materials Project"}], "energy_above_that_mixture_meV_per_atom": 57}, "notes_on_the_results": {"notes": ["Through its 2 As and 3 Te, La1 shares edges with 8 La, and corners with 9 La (La–As/Te–La 87 to 180°). Through its 1 As and 3 Te, La2 shares edges with 5 La, and corners with 10 La (La–As/Te–La 85 to 180°). That count leaves out Au.", "The magnetic order is undecided, since the lowest states are too close to rank with confidence. DFT often gives a metal weak moments that the real one lacks, so this one's may not be real.", "Its states at the Fermi level have no value with spin–orbit coupling, since the ground state and the further runs with it and without it don't all have the same net moment, which may or may not be the coupling's doing."]}, "run_times": {"relaxation_and_ground_state": ["The learned potential PET-MAD, first guess at the structure, which DFT may not use (8 atoms): 14 s on 4 vCPUs (Intel Xeon).", "r²SCAN+rVV10 single point, 3 runs (8 atoms): from 16 s (120 k-points, light settings) to 18 s (36 k-points, spin-polarised) on 4 vCPUs, summing to 50 s.", "r²SCAN+rVV10 single point, 11 runs: from 7 s (8 atoms, 120 k-points, spin-polarised, light settings) to 40 s (8 atoms, 336 k-points, spin-polarised) on 16 vCPUs, summing to 3.9 min.", "r²SCAN+rVV10 relaxation, 3 runs (8 atoms, 144 k-points): from 13 s (5 steps) to 24 s (spin-polarised, 3 steps) on 16 vCPUs (AMD EPYC), summing to 59 s.", "r²SCAN+rVV10 single point with band energies (8 atoms, 336 k-points, bands at 265 k-points, spin-polarised): 45 s on 16 vCPUs (AMD EPYC).", "r²SCAN+rVV10 single point with density of states (8 atoms, 80 k-points, 640-point k-mesh for the density of states, spin-polarised): 20 s on 16 vCPUs (AMD EPYC).", "r²SCAN+rVV10+SOC single point with density of states (8 atoms, 80 k-points, 640-point k-mesh for the density of states): 1.8 min on 16 vCPUs (Intel Xeon).", "Together these used 2.1 vCPU-hours."]}}